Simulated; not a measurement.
{"formula": "Pt2Sb", "space_group": "C2/m", "property": "Mössbauer parameters", "of": {"nucleus": "121Sb"}, "method": {"name": "r²SCAN", "program": "dft", "known_error": "In our tests its isomer shifts missed 16 measured ones by 0.5 mm/s on average, and its quadrupole couplings missed 83 measured ones of various elements, three of them Sb's, by 10% in the median."}, "notes": ["The parameters are for atoms at rest. Velocities are for the γ ray of 37.13 keV. The coupling is eQVzz, for the ground level's tabulated quadrupole moment Q of −543 mb (Stone, IAEA, INDC(NDS)-0833, 2021).", "The isomer shift is against InSb, from the density at the nucleus by a straight line that is fitted to the measured shifts of 16 sites. In our tests that line put InSb itself at +0.47 mm/s, and not at zero. How well it ranks similar crystals hasn't been tested.", "Spin–orbit coupling is left out, which can move the gradients at and beside Pt and Sb. In our tests it moved some heavy elements' by next to nothing, and Bi's in Bi₂Se₃ by over half."], "structure": {"cell": {"a": 11.214, "b": 3.769, "c": 5.534, "beta": 109.11}, "sites": [["Pt", "4i", 0.0352, 0, 0.2681], ["Pt", "4i", 0.368, 0, 0.3217], ["Sb", "4i", 0.3177, 0, 0.8214]], "relaxed_in": "r²SCAN", "starting_structure": "a calculated one from the Alexandria database"}, "values": {"sites": {"Sb": {"isomer_shift_mm_per_s": -0.01, "quadrupole_coupling_mm_per_s": -2.17, "Vzz_1e21_V_per_m2": 4.94, "asymmetry": 0.1, "Vzz_axis": "at 14° to its shortest bond (to Pt)"}}}, "ground_state": {"method": "r²SCAN", "program": "dft", "energy_above_hull_meV_per_atom": 64, "magnetic_order": "none"}, "notes_on_the_results": {"notes": ["By Löwdin's projections, Sb's valence shell holds 1.69 s and 3.16 p electrons, of which the p orbital along the axis of Vzz holds 1.04 electrons, and the two across it 1.06 each on average. These counts move charge from anions to cations, so they compare only between sites with like neighbours, and to about 0.03 electron. In our tests an imbalance of under 0.2 electron followed the gradient poorly. In a few test crystals an s electron was worth about −19 mm/s of shift, and a p electron +1.", "The remaining notes are on the crystal's structure and ground state.", "Another structure of this formula, one built by analogy with a form of PtSnSb, in space group Aea2, lies 59 meV per atom below the crystal."]}, "run_times": {"this_property": ["r²SCAN single point with electric field gradients, 2 runs (6 atoms): 18 s (1,944 k-points) and 25 s (4,096 k-points) on 16 vCPUs (Intel Xeon).", "r²SCAN single point (6 atoms, 972 k-points): 13 s on 16 vCPUs (Intel Xeon).", "Together these used 15 vCPU-minutes."]}}